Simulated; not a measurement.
{"formula": "Cu10Fe2Sb4S13", "space_group": "I-42m", "property": "magnetic ordering temperature, exchange couplings and magnons", "method": {"name": "r²SCAN linear response, with a classical Monte Carlo", "program": "The DFT code and UppASD 6.0.2"}, "notes": ["The spins are turned slightly, with all the electrons free to relax, and the energy is mapped on E = −Σ J e·e over pairs of unit vectors, so a positive J favours parallel spins.", "The magnons are from linear spin-wave theory without anisotropy.", "The Curie–Weiss temperature is much rougher than an ordering temperature, and can have the wrong sign where couplings compete.", "A coupling's neighbours are the number of such pairs that an atom of its first site has, on average.", "With the same couplings, quantum spins S would have mean-field and Curie–Weiss temperatures (S + 1)/S times as large as these classical ones.", "The values leave out spin–orbit coupling.", "The remaining notes are on the crystal's structure and ground state.", "r²SCAN can choose the wrong magnetic order, or give one to a crystal that really has none."], "caution": "Some of these results are doubtful; see the notes after them.", "structure": {"cell": {"a": 10.362, "c": 10.294}, "sites": [["Cu", "4d", 0, 0.5, 0.25], ["Cu", "8f", 0.2225, 0, 0], ["Cu", "8g", 0.252, 0, 0.5], ["Fe", "4e", 0, 0, 0.2263], ["Sb", "8i", 0.2277, 0.2277, 0.2326], ["S", "2a", 0, 0, 0], ["S", "8i", 0.1164, 0.1164, 0.6323], ["S", "16j", 0.1156, 0.3644, 0.8839]], "relaxed_in": "r²SCAN", "starting_structure": "a calculated one from the Materials Project"}, "values": {"neel_temperature_K": 193, "mean_field_temperature_K": 269, "curie_weiss_temperature_K": 78, "model_keeps_the_order": true, "magnon_bandwidth_meV": 58, "fastest_magnon_speed_km_per_s": 14, "slowest_magnon_speed_km_per_s": 9.9, "mean_spins_with_what_they_induce_μB": {"Fe": 3.9}, "chief_couplings": [{"pair": "Fe–Fe", "distance_Å": 4.66, "neighbours": 1, "spins": "opposed", "J_meV": -16.8}, {"pair": "Fe–Fe", "distance_Å": 5.64, "neighbours": 1, "spins": "opposed", "J_meV": -5.9}, {"pair": "Fe–Fe", "distance_Å": 7.34, "neighbours": 4, "spins": "parallel", "J_meV": 11.1}, {"pair": "Fe–Fe", "distance_Å": 8.95, "neighbours": 4, "spins": "opposed", "J_meV": -0.47}, {"pair": "Fe–Fe", "distance_Å": 8.95, "neighbours": 4, "spins": "opposed", "J_meV": -0.09}]}, "ground_state": {"method": "r²SCAN", "program": "dft", "energy_above_hull_meV_per_atom": 71, "magnetic_order": "antiferromagnetic"}, "notes_on_the_results": {"notes": ["In this calculation it is an insulator, with a gap of 0.36 eV. That is judged on a k-mesh, between whose points so narrow a gap may close.", "All of one atom's couplings add up to: Fe +69.5 meV. In such a sum each counts as positive where it favours this order. The model fades them out between 7 and 14 Å, and each sum is of the faded ones, though the chief couplings are given whole. In the model, parallel spins lie 25 meV per spin above this order, with the structure held.", "In the model this order is stable against every small turn, so no spiral, canting or other order lies lower.", "The response is on a k-mesh of 36 points, with a smearing of 0.05 eV.", "For Cr, Mn, Fe and Ni, r²SCAN's couplings are usually too strong (judging by Alaei et al., arXiv:2504.15764). Classical spins order too low, which partly hides that in the temperature.", "The remaining notes are on the crystal's structure and ground state.", "Without a U, the gap in r²SCAN of a compound with moments on an open d shell can be several times too narrow."]}, "run_times": {"this_property": ["r²SCAN single point (58 atoms, 3×3×3 k-mesh, spin-polarised, light settings): 56 s on 16 vCPUs (Intel Xeon).", "r²SCAN single point with exchange couplings (58 atoms, 36 k-points, spin-polarised): 16 min on 16 vCPUs (Intel Xeon).", "UppASD, classical Heisenberg Monte Carlo temperature scan with the model's ground state and spin waves (4 spins and 72 couplings per cell, supercells of some thousands of spins): 81 s on 2 vCPUs (AMD EPYC).", "Together these used 4.5 vCPU-hours."]}}